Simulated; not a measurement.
{"formula": "LaPd4CuSn2", "space_group": "R-3m", "property": "electric field gradients and quadrupole couplings", "method": {"name": "r²SCAN", "program": "our DFT code", "known_error": "In our tests on 74 crystals, 83 quadrupole couplings of various elements lay typically 10% from the measured ones, and within 25% four times in five, though small ones can be far off."}, "notes": ["The gradients are for atoms at rest. Vzz is the tensor's principal value of largest size. A coupling is the size of eQVzz/h, for the isotope's tabulated quadrupole moment Q (Stone, IAEA, INDC(NDS)-0833, 2021). A site's number counts its element's sites in the structure's order.", "Spin–orbit coupling is left out, which can move the gradients at and beside Sn. In our tests it moved some heavy elements' by next to nothing, and Bi's in Bi₂Se₃ by over half."], "caution": "Some of these results are doubtful; see the notes after them.", "values": {"sites": {"La": {"Vzz_1e21_V_per_m2": -4.73, "asymmetry": 0.0, "isotope": "139La", "quadrupole_coupling_size_MHz": 23.6, "highest_NQR_line_MHz": 5.05}, "Pd1": {"Vzz_1e21_V_per_m2": 2.54, "asymmetry": 0.0, "isotope": "105Pd", "quadrupole_coupling_size_MHz": 40.5, "highest_NQR_line_MHz": 12.1}, "Pd2": {"Vzz_1e21_V_per_m2": null}, "Cu": {"Vzz_1e21_V_per_m2": 0.07, "asymmetry": 0.0, "Vzz_axis": "along c (towards a neighbouring Pd)", "isotope": "63Cu", "quadrupole_coupling_size_MHz": 0.365, "highest_NQR_line_MHz": 0.182}, "Sn": {"Vzz_1e21_V_per_m2": 5.65, "asymmetry": 0.0}}}, "structure": {"cell": {"a": 4.452, "c": 26.698}, "sites": [["La", "3a", 0, 0, 0], ["Pd", "6c", 0, 0, 0.1353], ["Pd", "6c", 0, 0, 0.4035], ["Cu", "3b", 0, 0, 0.5], ["Sn", "6c", 0, 0, 0.2372]], "relaxed_in": "r²SCAN", "starting_structure": "a calculated one from the Alexandria database"}, "ground_state": {"method": "r²SCAN", "program": "our DFT code", "energy_above_hull_meV_per_atom": 63, "magnetic_order": "none"}, "notes_on_the_results": {"notes": ["In 10²¹ V/m², Vzz comes out as +0.27 (asymmetry 0.00) at Pd2. That isn't given as a value, since it changes much with the k-points.", "At Cu, a coarser mesh of k-points changes the gradient by 22%.", "By Löwdin's projections, Cu's d orbitals hold 9.79 electrons, and dxy + dx²−y² − (dxz + dyz)/2 − dz² is 0.00, with z along the axis of Vzz. These counts move charge from anions to cations, so they compare only between sites with like neighbours, and to about 0.03 electron. A positive imbalance makes Vzz more positive, but uneven p orbitals, which aren't counted, often outweigh it.", "The gradient at Pd1 is what is left of large parts that cancel. In our repeats of gradients over 0.3 × 10²¹ V/m² that passed our other checks, our DFT code's and VASP's sizes differed by over a quarter at 3 of 36 sites of Pd and 12 of 55 of Pt.", "At La, Pd1 and Sn, a coarser mesh of k-points may change the gradient by up to a quarter, or by 0.04 × 10²¹ V/m² where it is small."]}, "run_times": {"this_property": ["Our DFT code, r²SCAN single point with electric field gradients, 2 runs (8 atoms): 12 s (1,372 k-points) and 18 s (2,700 k-points) on 16 vCPUs (AMD EPYC).", "Our DFT code, r²SCAN single point (8 atoms, 722 k-points): 30 s on 4 vCPUs (AMD EPYC).", "Together these used 10 vCPU-minutes."]}}